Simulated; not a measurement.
{"material": "amorphous Lu₀.₅Zr₀.₅O₁.₅N₀.₁₇ on Ge", "family": "amorphous insulators on silicon, germanium and other cubic channels", "design": {"channel": "Ge", "host": "Zr", "guest": "Lu", "share": 0.5, "nitrogen": 0.1}, "what": "one periodic stack of amorphous Lu₀.₅Zr₀.₅O₁.₅N₀.₁₇ and Ge(001), with two interfaces", "formula": "Lu23Zr23Ge88N9O83", "method": "A stack is periodic, with two abrupt interfaces on Ge(001), and has no native oxide, interlayer, hydrogen or fixed charge. The insulator has just enough extra anions to take the electrons of the faces' cut bonds. The insulator was melted and quenched between the faces by the learned potential PET-MAD, with every mass set to 25 u, under restraints that keep the channel whole, its back bonds free of anions, the anions apart and the film unpolarised. Then r²SCAN relaxed it for up to about eight steps at one k-point, with the channel's inner planes held, and lined up the two sides by the potentials at their atoms. The insulator's edges are medians over 6 cells of the glass alone, which PET-MAD quenched and r²SCAN relaxed. They are from PBE0 with 1/ε∞ of exact exchange, in one snapshot of PET-MAD's zero-point and 300 K vibrations. The channel's edges are HSE06's at r²SCAN's lattice, with the valence edge raised as spin–orbit coupling raises r²SCAN's. The code is our DFT code, but for the channel's lattice and spin–orbit shift and the glass's ε∞, which are VASP's.", "check_against_measurements": {"summary": "This method failed its check, against internal photoemission from one group on 12 channels and photoemission from seven groups on silicon. Between channels, a change in the insulator's conduction edge over the channel's valence edge was 0.68 eV off (root mean square), where 0.5 was allowed and predicting no change gives 0.70. A change of insulator was 0.69 eV off for electrons, against 0.64, and 0.87 for holes, against 0.92. Without silica, both were about twice as far off as predicting no change. Against internal photoemission, the conduction edges of insulators other than silica lay 0.5 eV too low on silicon, on average, and 0.5 eV too high on germanium. Barriers for holes were 0.7 eV too high on average, and Al₂O₃'s and HfO₂'s on silicon 0.9 to 2.3 eV too high. Nine of the alloy channels weren't compared, SiGe among them. The channel's gap, which the barrier for electrons subtracts, is unchecked, as are the density, the permittivity and the bonds.", "properties": {}}, "caveats": ["The potential feels no long-range field, and it sets where the ions near the interface end up, and so the interface's dipole. Melting eight pairs again in r²SCAN moved their mean barriers by up to 0.7 eV, and the standard errors leave that out.", "A stack has a gap if r²SCAN gives it over 0.3 eV at its one k-point. The others are averaged in, and the mean is unsound if they are the majority.", "By our own rule, a cell is partly crystallised if its cations' strongest Bragg peak is over half a perfect crystal's. Glassy ones have 0.15 to 0.4 of it, and some lie between.", "The hybrid's gaps of these glasses can miss those of real films by about 2 eV either way. Silica's is 9.9 eV against a measured 8.9 (Afanas'ev and Stesmans, 2000)."], "this_stack": {"electron_barrier_ev": 1.758, "hole_barrier_ev": 2.447, "r2scan_gap_at_one_k_point_ev": 0.571}, "mean_of_all_stacks": {"electron_barrier_ev": 2.178, "hole_barrier_ev": 2.026, "percent_with_a_gap": 70.0}, "partly_crystallised": false, "strongest_bragg_peak_of_the_cations": 0.285, "mean_atom_of_the_channel_faces": {"bonds_to_insulator_anions": 1.938, "bonds_to_insulator_cations": 0.062, "bonds_along_the_face": 0.0, "share_with_under_four_bonds": 0.062}, "largest_force_left_ev_angstrom": 0.925, "quench_ps": 13.8, "structure_from_learned_potential": {"lattice_angstrom": [[11.361, 0.0, 0.0], [0.0, 11.361, 0.0], [0.0, 0.0, 30.703]], "sites_fractional": [["Ge", 0.0139, 0.0292, 0.4515], ["Ge", 0.203, 0.2353, 0.461], ["Ge", 0.019, 0.5315, 0.4656], ["Ge", 0.2503, 0.7247, 0.4647], ["Ge", 0.4951, 0.0358, 0.473], ["Ge", 0.721, 0.2081, 0.4745], ["Ge", 0.5461, 0.5394, 0.4537], ["Ge", 0.795, 0.8152, 0.4728], ["Ge", 0.1145, 0.3876, 0.4162], ["Ge", 0.3656, 0.1336, 0.4182], ["Ge", 0.1438, 0.8804, 0.4175], ["Ge", 0.3788, 0.6203, 0.4135], ["Ge", 0.6364, 0.365, 0.4219], ["Ge", 0.8606, 0.1344, 0.4143], ["Ge", 0.6182, 0.8855, 0.4273], ["Ge", 0.8706, 0.6458, 0.4235], ["Ge", 0.9954, 0.2549, 0.3703], ["Ge", 0.258, 0.0028, 0.3692], ["Ge", 0.0054, 0.7549, 0.373], ["Ge", 0.25, 0.4985, 0.3693], ["Ge", 0.5008, 0.2547, 0.3726], ["Ge", 0.7418, 0.9971, 0.3719], ["Ge", 0.5053, 0.7571, 0.3727], ["Ge", 0.7556, 0.5033, 0.3744], ["Ge", 0.125, 0.125, 0.3238], ["Ge", 0.375, 0.375, 0.3238], ["Ge", 0.125, 0.625, 0.3238], ["Ge", 0.375, 0.875, 0.3238], ["Ge", 0.625, 0.125, 0.3238], ["Ge", 0.875, 0.375, 0.3238], ["Ge", 0.625, 0.625, 0.3238], ["Ge", 0.875, 0.875, 0.3238], ["Ge", 0.0, 0.0, 0.2775], ["Ge", 0.25, 0.25, 0.2775], ["Ge", 0.0, 0.5, 0.2775], ["Ge", 0.25, 0.75, 0.2775], ["Ge", 0.5, 0.0, 0.2775], ["Ge", 0.75, 0.25, 0.2775], ["Ge", 0.5, 0.5, 0.2775], ["Ge", 0.75, 0.75, 0.2775], ["Ge", 0.125, 0.375, 0.2313], ["Ge", 0.375, 0.125, 0.2313], ["Ge", 0.125, 0.875, 0.2313], ["Ge", 0.375, 0.625, 0.2313], ["Ge", 0.625, 0.375, 0.2313], ["Ge", 0.875, 0.125, 0.2313], ["Ge", 0.625, 0.875, 0.2313], ["Ge", 0.875, 0.625, 0.2313], ["Ge", 0.0, 0.25, 0.185], ["Ge", 0.25, 0.0, 0.185], ["Ge", 0.0, 0.75, 0.185], ["Ge", 0.25, 0.5, 0.185], ["Ge", 0.5, 0.25, 0.185], ["Ge", 0.75, 0.0, 0.185], ["Ge", 0.5, 0.75, 0.185], ["Ge", 0.75, 0.5, 0.185], ["Ge", 0.125, 0.125, 0.1388], ["Ge", 0.375, 0.375, 0.1388], ["Ge", 0.125, 0.625, 0.1388], ["Ge", 0.375, 0.875, 0.1388], ["Ge", 0.625, 0.125, 0.1388], ["Ge", 0.875, 0.375, 0.1388], ["Ge", 0.625, 0.625, 0.1388], ["Ge", 0.875, 0.875, 0.1388], ["Ge", 0.0065, 0.9899, 0.0926], ["Ge", 0.2594, 0.2438, 0.0932], ["Ge", 0.0017, 0.496, 0.091], ["Ge", 0.2538, 0.7502, 0.0905], ["Ge", 0.5013, 0.9961, 0.0912], ["Ge", 0.75, 0.2556, 0.0924], ["Ge", 0.5046, 0.4958, 0.0892], ["Ge", 0.7549, 0.7486, 0.0932], ["Ge", 0.1343, 0.3643, 0.0488], ["Ge", 0.3849, 0.1269, 0.0434], ["Ge", 0.1308, 0.8712, 0.041], ["Ge", 0.3829, 0.6284, 0.0442], ["Ge", 0.6381, 0.3774, 0.0392], ["Ge", 0.8813, 0.1248, 0.0538], ["Ge", 0.6312, 0.8704, 0.0477], ["Ge", 0.8786, 0.6286, 0.0453], ["Ge", 0.0188, 0.2244, 0.0062], ["Ge", 0.2345, 0.0271, 0.9981], ["Ge", 0.0296, 0.7155, 0.9966], ["Ge", 0.2477, 0.5007, 0.0043], ["Ge", 0.5376, 0.2212, 0.9945], ["Ge", 0.7493, 0.0149, 0.0084], ["Ge", 0.527, 0.7361, 0.9987], ["Ge", 0.7445, 0.5324, 0.9938], ["O", 0.0817, 0.547, 0.624], ["O", 0.7785, 0.4517, 0.8685], ["O", 0.7773, 0.7476, 0.916], ["O", 0.9492, 0.7705, 0.8491], ["O", 0.0121, 0.239, 0.8644], ["O", 0.6271, 0.8501, 0.8188], ["Zr", 0.7921, 0.7394, 0.6968], ["Lu", 0.865, 0.0005, 0.6424], ["O", 0.6897, 0.9718, 0.6108], ["Lu", 0.0229, 0.369, 0.6402], ["O", 0.4401, 0.6581, 0.7209], ["O", 0.3949, 0.8065, 0.8004], ["O", 0.22, 0.0492, 0.7004], ["O", 0.9937, 0.4723, 0.5215], ["O", 0.2072, 0.7371, 0.8629], ["Zr", 0.3441, 0.8481, 0.9104], ["O", 0.7814, 0.9703, 0.8681], ["O", 0.0082, 0.7312, 0.5712], ["O", 0.956, 0.6612, 0.7032], ["O", 0.8513, 0.7998, 0.6358], ["Zr", 0.542, 0.2657, 0.6568], ["O", 0.4386, 0.6024, 0.6149], ["Zr", 0.3492, 0.6408, 0.8305], ["Lu", 0.046, 0.0006, 0.7324], ["O", 0.5788, 0.3715, 0.7662], ["O", 0.5146, 0.439, 0.5437], ["Zr", 0.6606, 0.4797, 0.8205], ["O", 0.2508, 0.963, 0.8629], ["O", 0.6899, 0.5959, 0.7056], ["O", 0.4014, 0.0143, 0.5222], ["O", 0.29, 0.4668, 0.9503], ["N", 0.2886, 0.0189, 0.6019], ["O", 0.8001, 0.8049, 0.5312], ["O", 0.018, 0.4988, 0.8847], ["O", 0.0325, 0.9147, 0.6669], ["O", 0.0089, 0.7312, 0.9388], ["Lu", 0.0273, 0.7304, 0.6427], ["O", 0.7367, 0.9459, 0.7002], ["N", 0.0722, 0.4316, 0.7739], ["Zr", 0.4949, 0.2474, 0.8014], ["Lu", 0.8883, 0.3404, 0.9056], ["N", 0.6133, 0.6403, 0.4877], ["Lu", 0.6076, 0.7755, 0.8879], ["O", 0.5009, 0.822, 0.9523], ["O", 0.3409, 0.7364, 0.5136], ["O", 0.4986, 0.5757, 0.8002], ["Lu", 0.5586, 0.0651, 0.5761], ["O", 0.2586, 0.5132, 0.5688], ["Lu", 0.2547, 0.184, 0.644], ["O", 0.104, 0.1574, 0.7702], ["O", 0.5088, 0.0803, 0.6486], ["Zr", 0.4958, 0.9758, 0.813], ["O", 0.5084, 0.8282, 0.572], ["Zr", 0.8546, 0.6088, 0.8862], ["N", 0.6099, 0.1176, 0.5022], ["Lu", 0.1704, 0.1088, 0.8979], ["O", 0.382, 0.2914, 0.6111], ["Zr", 0.3605, 0.3759, 0.5567], ["O", 0.3364, 0.3254, 0.7814], ["Lu", 0.5821, 0.7238, 0.767], ["O", 0.193, 0.7275, 0.6911], ["O", 0.1227, 0.2399, 0.5885], ["O", 0.2891, 0.2662, 0.5112], ["Zr", 0.9831, 0.8941, 0.5417], ["O", 0.7775, 0.1974, 0.8802], ["O", 0.1579, 0.8757, 0.7712], ["O", 0.677, 0.414, 0.6422], ["O", 0.5085, 0.9366, 0.8817], ["O", 0.5025, 0.1351, 0.8523], ["Lu", 0.2178, 0.0997, 0.5436], ["O", 0.288, 0.004, 0.9447], ["Zr", 0.9978, 0.2926, 0.742], ["Lu", 0.6239, 0.1009, 0.9011], ["O", 0.6208, 0.0947, 0.7834], ["O", 0.1616, 0.9187, 0.5322], ["O", 0.2355, 0.4928, 0.6996], ["Zr", 0.8926, 0.117, 0.8381], ["O", 0.0226, 1.0, 0.8714], ["O", 0.4377, 0.6973, 0.8825], ["Lu", 0.9049, 0.8833, 0.9145], ["O", 0.2459, 0.6339, 0.7728], ["O", 0.6734, 0.2195, 0.7014], ["Zr", 0.7627, 0.0978, 0.7405], ["O", 0.7804, 0.4795, 0.7771], ["Lu", 0.7013, 0.7922, 0.589], ["O", 0.2592, 0.749, 0.9494], ["Lu", 0.2221, 0.9103, 0.6527], ["Zr", 0.5833, 0.5738, 0.6493], ["Zr", 0.5564, 0.9262, 0.6757], ["O", 0.1232, 0.2685, 0.689], ["O", 0.8447, 0.963, 0.9692], ["O", 0.252, 0.2621, 0.8774], ["Zr", 0.0989, 0.588, 0.5525], ["O", 0.1159, 0.5822, 0.9883], ["O", 0.2279, 0.7623, 0.6047], ["Lu", 0.7284, 0.4082, 0.7174], ["N", 0.9433, 0.0478, 0.5755], ["Lu", 0.3887, 0.3653, 0.9001], ["O", 0.5242, 0.3692, 0.8506], ["O", 0.8563, 0.2215, 0.7804], ["O", 0.3796, 0.2383, 0.6961], ["Lu", 0.4028, 0.4708, 0.7393], ["N", 0.9239, 0.919, 0.4796], ["O", 0.7117, 0.6519, 0.8433], ["O", 0.8, 0.2699, 0.5199], ["Lu", 0.1301, 0.3839, 0.841], ["O", 0.3821, 0.0927, 0.7805], ["N", 0.1351, 0.6311, 0.4873], ["Zr", 0.1121, 0.5712, 0.735], ["O", 0.9125, 0.113, 0.7006], ["O", 0.9339, 0.2871, 0.9667], ["O", 0.6449, 0.1062, 0.977], ["Lu", 0.2722, 0.5991, 0.6415], ["Lu", 0.5034, 0.6353, 0.5461], ["O", 0.6118, 0.2349, 0.595], ["O", 0.5007, 0.2482, 0.9396], ["O", 0.5163, 0.8918, 0.7409], ["Lu", 0.1678, 0.6074, 0.9165], ["Zr", 0.3305, 0.7898, 0.7356], ["O", 0.8883, 0.3231, 0.596], ["Zr", 0.1189, 0.8699, 0.834], ["O", 0.2715, 0.5031, 0.863], ["N", 0.8934, 0.9851, 0.7852], ["O", 0.6261, 0.7626, 0.6581], ["Zr", 0.2711, 0.1825, 0.7439], ["O", 0.8254, 0.5126, 0.9454], ["O", 0.1219, 0.1291, 0.9753], ["N", 0.0819, 0.1476, 0.4902], ["O", 0.6633, 0.6003, 0.5885], ["Zr", 0.3299, 0.8641, 0.5617], ["O", 0.3869, 0.8604, 0.6764], ["O", 0.9122, 0.387, 0.6957], ["O", 0.6214, 0.622, 0.9771], ["Zr", 0.8117, 0.8501, 0.8149], ["Lu", 0.7083, 0.3845, 0.5746], ["O", 0.498, 0.4366, 0.6829], ["Zr", 0.9583, 0.2123, 0.5516], ["O", 0.7681, 0.7637, 0.7596]]}, "structure_after_r2scan": {"lattice_angstrom": [[11.361, 0.0, 0.0], [0.0, 11.361, 0.0], [0.0, 0.0, 30.703]], "sites_fractional": [["Ge", 0.0096, 0.0231, 0.4491], ["Ge", 0.1987, 0.2315, 0.4593], ["Ge", 0.0125, 0.5297, 0.4605], ["Ge", 0.2433, 0.72, 0.4612], ["Ge", 0.4899, 0.0329, 0.4695], ["Ge", 0.7154, 0.2005, 0.4699], ["Ge", 0.5413, 0.537, 0.4514], ["Ge", 0.7881, 0.8122, 0.4705], ["Ge", 0.1118, 0.3843, 0.4148], ["Ge", 0.3608, 0.1322, 0.4166], ["Ge", 0.142, 0.8791, 0.4165], ["Ge", 0.3741, 0.6171, 0.4117], ["Ge", 0.6331, 0.3636, 0.4208], ["Ge", 0.8584, 0.1278, 0.4122], ["Ge", 0.6118, 0.8808, 0.4268], ["Ge", 0.8645, 0.6455, 0.4216], ["Ge", 0.9927, 0.2512, 0.3693], ["Ge", 0.2554, 0.0005, 0.3679], ["Ge", 0.0037, 0.7531, 0.3721], ["Ge", 0.247, 0.4956, 0.3679], ["Ge", 0.4987, 0.2535, 0.3715], ["Ge", 0.738, 0.9921, 0.3706], ["Ge", 0.503, 0.7538, 0.3717], ["Ge", 0.7531, 0.5016, 0.3731], ["Ge", 0.125, 0.125, 0.3238], ["Ge", 0.375, 0.375, 0.3238], ["Ge", 0.125, 0.625, 0.3238], ["Ge", 0.375, 0.875, 0.3238], ["Ge", 0.625, 0.125, 0.3238], ["Ge", 0.875, 0.375, 0.3238], ["Ge", 0.625, 0.625, 0.3238], ["Ge", 0.875, 0.875, 0.3238], ["Ge", 0.0, 0.0, 0.2775], ["Ge", 0.25, 0.25, 0.2775], ["Ge", 0.0, 0.5, 0.2775], ["Ge", 0.25, 0.75, 0.2775], ["Ge", 0.5, 0.0, 0.2775], ["Ge", 0.75, 0.25, 0.2775], ["Ge", 0.5, 0.5, 0.2775], ["Ge", 0.75, 0.75, 0.2775], ["Ge", 0.125, 0.375, 0.2313], ["Ge", 0.375, 0.125, 0.2313], ["Ge", 0.125, 0.875, 0.2313], ["Ge", 0.375, 0.625, 0.2313], ["Ge", 0.625, 0.375, 0.2313], ["Ge", 0.875, 0.125, 0.2313], ["Ge", 0.625, 0.875, 0.2313], ["Ge", 0.875, 0.625, 0.2313], ["Ge", 0.0, 0.25, 0.185], ["Ge", 0.25, 0.0, 0.185], ["Ge", 0.0, 0.75, 0.185], ["Ge", 0.25, 0.5, 0.185], ["Ge", 0.5, 0.25, 0.185], ["Ge", 0.75, 0.0, 0.185], ["Ge", 0.5, 0.75, 0.185], ["Ge", 0.75, 0.5, 0.185], ["Ge", 0.125, 0.125, 0.1388], ["Ge", 0.375, 0.375, 0.1388], ["Ge", 0.125, 0.625, 0.1388], ["Ge", 0.375, 0.875, 0.1388], ["Ge", 0.625, 0.125, 0.1388], ["Ge", 0.875, 0.375, 0.1388], ["Ge", 0.625, 0.625, 0.1388], ["Ge", 0.875, 0.875, 0.1388], ["Ge", 0.0003, 0.9954, 0.0919], ["Ge", 0.2541, 0.248, 0.0941], ["Ge", 0.9946, 0.501, 0.091], ["Ge", 0.2503, 0.7539, 0.0912], ["Ge", 0.498, 0.998, 0.0924], ["Ge", 0.7501, 0.2556, 0.0913], ["Ge", 0.5006, 0.4998, 0.09], ["Ge", 0.7497, 0.7528, 0.0921], ["Ge", 0.127, 0.3688, 0.0497], ["Ge", 0.3764, 0.1256, 0.0461], ["Ge", 0.1288, 0.8794, 0.0418], ["Ge", 0.3745, 0.6297, 0.0445], ["Ge", 0.6317, 0.3818, 0.0405], ["Ge", 0.8751, 0.1241, 0.0479], ["Ge", 0.624, 0.8763, 0.0456], ["Ge", 0.8678, 0.6304, 0.0428], ["Ge", 0.018, 0.2316, 0.0044], ["Ge", 0.2326, 0.0309, 0.9968], ["Ge", 0.0196, 0.7321, 0.9995], ["Ge", 0.2266, 0.5146, 0.0056], ["Ge", 0.5152, 0.2349, 0.0007], ["Ge", 0.7267, 0.0281, 0.0018], ["Ge", 0.5132, 0.7412, 0.9988], ["Ge", 0.7274, 0.5346, 0.9906], ["O", 0.0754, 0.542, 0.6188], ["O", 0.8012, 0.4398, 0.853], ["O", 0.7639, 0.7512, 0.911], ["O", 0.9269, 0.7837, 0.8443], ["O", 0.0333, 0.2453, 0.8604], ["O", 0.6283, 0.8159, 0.8229], ["Zr", 0.796, 0.7356, 0.6944], ["Lu", 0.8641, 0.9957, 0.6401], ["O", 0.6802, 0.9674, 0.6101], ["Lu", 0.0013, 0.3707, 0.6352], ["O", 0.4552, 0.6387, 0.7197], ["O", 0.3949, 0.7873, 0.7999], ["O", 0.2223, 0.0539, 0.6958], ["O", 0.9848, 0.4675, 0.5157], ["O", 0.1875, 0.7385, 0.8591], ["Zr", 0.3269, 0.8483, 0.9071], ["O", 0.7825, 0.9871, 0.8601], ["O", 0.0041, 0.7246, 0.5671], ["O", 0.9637, 0.6636, 0.7001], ["O", 0.8515, 0.7979, 0.6326], ["Zr", 0.5342, 0.2601, 0.6554], ["O", 0.4343, 0.5755, 0.6133], ["Zr", 0.3324, 0.6316, 0.8298], ["Lu", 0.0512, 0.9988, 0.7289], ["O", 0.5693, 0.3143, 0.7841], ["O", 0.5106, 0.4336, 0.5371], ["Zr", 0.6401, 0.4442, 0.8268], ["O", 0.2367, 0.9641, 0.8603], ["O", 0.7247, 0.5801, 0.6908], ["O", 0.3955, 0.007, 0.5174], ["O", 0.2555, 0.4834, 0.9506], ["N", 0.2964, 0.0179, 0.5981], ["O", 0.7931, 0.7983, 0.5288], ["O", 0.9905, 0.5294, 0.8906], ["O", 0.0382, 0.9133, 0.663], ["O", 0.9967, 0.7605, 0.9436], ["Lu", 0.029, 0.7314, 0.6385], ["O", 0.7426, 0.9428, 0.6975], ["N", 0.0659, 0.4302, 0.7657], ["Zr", 0.4527, 0.2392, 0.8225], ["Lu", 0.9079, 0.3529, 0.9008], ["N", 0.6006, 0.6454, 0.484], ["Lu", 0.5824, 0.754, 0.8917], ["O", 0.4813, 0.822, 0.9521], ["O", 0.3349, 0.7328, 0.5094], ["O", 0.4668, 0.5402, 0.8012], ["Lu", 0.5359, 0.0509, 0.5779], ["O", 0.2541, 0.5107, 0.5619], ["Lu", 0.2429, 0.1894, 0.6415], ["O", 0.1124, 0.1638, 0.7656], ["O", 0.505, 0.076, 0.6518], ["Zr", 0.5092, 0.9514, 0.8095], ["O", 0.5015, 0.8215, 0.5692], ["Zr", 0.8288, 0.6047, 0.8823], ["N", 0.6052, 0.1117, 0.498], ["Lu", 0.1725, 0.1105, 0.8959], ["O", 0.3723, 0.301, 0.6122], ["Zr", 0.3581, 0.3729, 0.5547], ["O", 0.3118, 0.3172, 0.7824], ["Lu", 0.5927, 0.6788, 0.7735], ["O", 0.2002, 0.722, 0.6868], ["O", 0.1144, 0.2337, 0.5838], ["O", 0.2848, 0.2628, 0.5096], ["Zr", 0.9765, 0.8868, 0.5387], ["O", 0.796, 0.2072, 0.8789], ["O", 0.1588, 0.8764, 0.7688], ["O", 0.657, 0.4006, 0.6349], ["O", 0.4852, 0.9119, 0.8761], ["O", 0.545, 0.1108, 0.8487], ["Lu", 0.2127, 0.0962, 0.5414], ["O", 0.2823, 0.0065, 0.9431], ["Zr", 0.9965, 0.289, 0.7342], ["Lu", 0.665, 0.0916, 0.9003], ["O", 0.6566, 0.0264, 0.7793], ["O", 0.1545, 0.9159, 0.5295], ["O", 0.2378, 0.489, 0.6944], ["Zr", 0.9044, 0.1238, 0.8345], ["O", 0.0175, 0.0082, 0.8728], ["O", 0.408, 0.6781, 0.8856], ["Lu", 0.8906, 0.8855, 0.9092], ["O", 0.2456, 0.6258, 0.7684], ["O", 0.6658, 0.2161, 0.7004], ["Zr", 0.7621, 0.1023, 0.7365], ["O", 0.6985, 0.5155, 0.7717], ["Lu", 0.6965, 0.7889, 0.5879], ["O", 0.2392, 0.7581, 0.9482], ["Lu", 0.2318, 0.9068, 0.6512], ["Zr", 0.5826, 0.5665, 0.6483], ["Zr", 0.5619, 0.9192, 0.678], ["O", 0.1064, 0.2721, 0.6795], ["O", 0.7812, 0.9892, 0.9501], ["O", 0.2873, 0.246, 0.8688], ["Zr", 0.0894, 0.5789, 0.5475], ["O", 0.0963, 0.5959, 0.9902], ["O", 0.2263, 0.761, 0.6017], ["Lu", 0.7156, 0.4031, 0.7172], ["N", 0.9352, 0.04, 0.5721], ["Lu", 0.3639, 0.3853, 0.9071], ["O", 0.5123, 0.3635, 0.8667], ["O", 0.8549, 0.2266, 0.7757], ["O", 0.3708, 0.2509, 0.6961], ["Lu", 0.3904, 0.4547, 0.7378], ["N", 0.9182, 0.9133, 0.477], ["O", 0.6563, 0.6086, 0.8544], ["O", 0.7951, 0.2614, 0.5149], ["Lu", 0.1583, 0.3568, 0.8236], ["O", 0.3946, 0.0853, 0.7829], ["N", 0.1257, 0.6299, 0.4832], ["Zr", 0.1134, 0.5722, 0.7294], ["O", 0.9142, 0.1086, 0.6973], ["O", 0.9467, 0.3014, 0.963], ["O", 0.621, 0.1306, 0.9757], ["Lu", 0.265, 0.5908, 0.6357], ["Lu", 0.4993, 0.6319, 0.5438], ["O", 0.5884, 0.224, 0.5904], ["O", 0.4405, 0.285, 0.9558], ["O", 0.5198, 0.8673, 0.7415], ["Lu", 0.1448, 0.6187, 0.9155], ["Zr", 0.3467, 0.7705, 0.7337], ["O", 0.8736, 0.3129, 0.591], ["Zr", 0.1039, 0.8747, 0.8296], ["O", 0.2428, 0.4938, 0.8607], ["N", 0.918, 0.9907, 0.7839], ["O", 0.6241, 0.7573, 0.6573], ["Zr", 0.2848, 0.1656, 0.743], ["O", 0.7859, 0.5021, 0.9386], ["O", 0.1214, 0.1346, 0.9746], ["N", 0.0764, 0.1429, 0.4869], ["O", 0.6541, 0.6005, 0.5865], ["Zr", 0.3226, 0.8595, 0.5573], ["O", 0.3929, 0.8548, 0.6761], ["O", 0.8942, 0.3802, 0.6919], ["O", 0.6074, 0.6297, 0.9747], ["Zr", 0.8003, 0.872, 0.8065], ["Lu", 0.6914, 0.3673, 0.5686], ["O", 0.5277, 0.4261, 0.6938], ["Zr", 0.9506, 0.203, 0.5479], ["O", 0.7678, 0.7546, 0.7576]]}, "definitions": "The barrier for holes is the channel's valence edge less the insulator's, and that for electrons is the insulator's conduction edge less the channel's. By our own rule, the glass's valence edge passes over one filled level for every 20 anions, which in oxides usually puts it 0.2 to 0.7 eV under the highest, and with nitrogen can put it further. Its conduction edge passes over up to as many empty levels that are spread over fewer than ten atoms.", "run_times": ["r²SCAN and HSE06 on the channel's crystal in our DFT code (8 atoms): 44 s on 16 vCPUs (Intel Xeon).", "melt, quench and vibrations of the glass with PET-MAD, 6 runs (101 atoms): 2,057 to 2,162 s each on 4 vCPUs (AMD EPYC).", "r²SCAN relaxation of the glass in our DFT code, 6 runs (101 atoms): 250 to 1,208 s each on 16 vCPUs (AMD EPYC, Intel Xeon).", "levels of the glass in our DFT code, once with HSE06 and twice with dielectric-dependent PBE0, 6 runs (101 atoms): 399 to 893 s each on 16 vCPUs (AMD EPYC, Intel Xeon).", "melt and quench of the insulator on the channel with PET-MAD, 10 runs (226 atoms): 784 to 1,295 s each on 16 vCPUs (AMD EPYC, Intel Xeon).", "r²SCAN relaxation of the stack in our DFT code, 10 runs (226 atoms): 299 to 647 s each on 16 vCPUs (AMD EPYC)."]}